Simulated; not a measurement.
{"formula": "Ce(H2PO2)3·H2O", "space_group": "P-1", "property": "lattice thermal conductivity", "of": {"temperature_K": 600}, "method": {"name": "the phonons' Boltzmann equation with three-phonon, four-phonon and isotope scattering but none by spins, and wave-like tunnelling between branches, on forces from r²SCAN+rVV10", "program": "The DFT code, phono3py 4.13 and FourPhonon 1.3, with our own scripts for the force constants", "known_error": "In our tests near 300 K, some in PBEsol, crystals that were too anharmonic for this method or had imaginary modes came out at 0.3 to 4 times the measured value."}, "notes": ["The forces are those of the ferromagnetic state that was calculated, at 0 K. Heat that the spins carry is left out, and so is their scattering of phonons. That scattering would lower the lattice's part, above all where the spins are disordered. In our test at 300 K, MnF₂, MnO and MnTe, and NiO and Fe₂O₃ with a U, came out at 0.7 to 1.4 times their measured conductivities, but Cr₂O₃ at 3.4 times.", "An element's sites are numbered in the order in which the structure lists them.", "Wavevectors q are in the reciprocal axes of the conventional cell.", "The remaining notes are on the crystal's structure and ground state.", "r²SCAN leaves the 4f electron of trivalent Ce at the Fermi level, which can make an insulator a metal. A partly filled 4f shell has several states in r²SCAN, and a calculation can end in one that is up to 0.1 eV per atom above the lowest.", "r²SCAN+rVV10 can choose the wrong magnetic order, or give one to a crystal that really has none."], "caution": "Some of these results are doubtful; see the notes after them.", "structure": {"cell": {"a": 7.096, "b": 7.941, "c": 8.68, "alpha": 109.99, "beta": 98, "gamma": 105.84}, "sites": [["Ce", "2i", 0.1517, 0.3132, 0.3726], ["H", "2i", 0.0561, 0.3553, 0.8787], ["H", "2i", 0.1922, 0.7907, 0.4685], ["H", "2i", 0.1751, 0.9958, 0.5483], ["H", "2i", 0.2288, 0.1707, 0.9155], ["H", "2i", 0.3545, 0.6539, 0.9216], ["H", "2i", 0.3744, 0.8867, 0.8319], ["H", "2i", 0.4549, 0.8614, 0.2539], ["H", "2i", 0.4486, 0.5653, 0.1246], ["P", "2i", 0.0337, 0.1866, 0.9068], ["P", "2i", 0.3543, 0.6927, 0.7748], ["P", "2i", 0.4675, 0.7018, 0.2866], ["O", "2i", -0.0103, 0.2173, 0.0782], ["O", "2i", 0.1176, 0.9788, 0.2451], ["O", "2i", 0.1377, 0.8698, 0.5523], ["O", "2i", 0.1513, 0.5706, 0.6466], ["O", "2i", 0.285, 0.63, 0.3482], ["O", "2i", 0.323, 0.2443, 0.603], ["O", "2i", 0.4646, 0.337, 0.2882]], "relaxed_in": "r²SCAN+rVV10", "starting_structure": "a measured one from the Crystallography Open Database"}, "values": {"conductivity_W_per_m_K": null}, "ground_state": {"method": "r²SCAN+rVV10", "program": "dft", "energy_above_hull_meV_per_atom": 54, "magnetic_order": "ferromagnetic", "kind_of_order_is_decided_in_this_method": false}, "notes_on_the_results": {"notes": ["The conductivity isn't settled, since the calculation gives its phonons a mean width of 52.2% of their frequencies, counting none as over 100%, which is too wide for the method, whose limit is 8%. That width may be the method's error, since the crystal has stiff bonds, with phonons up to 3534 cm⁻¹, and where such bonds swing, as in a molecular ion, this method can overstate four-phonon scattering. Without four-phonon scattering, whose calculated rates are unsure once they are so high, the mean width would be 7.3%. The fitted force constants give no imaginary phonon.", "The mesh of phonons is too coarse for it. Much of the heat would pass by tunnelling between modes, which this method overestimates in a crystal of weakly bound layers, chains or molecules. The solution itself came to 1.69 W/(m K), as a mean over directions. That and the figures below may be far off, and count as no values. In our tests, crystals that were too anharmonic mostly came out at 0.4 to 0.9 times their measured conductivities, but CuI at 4 times. The force constants were fitted to the forces in 142 randomly displaced supercells, with Born charges found by perturbation theory with PBEsol+U, on the crystal as relaxed in that, with a U of 4 eV on Ce.", "By direction, the solution came to 1.64 W/(m K) along a, 2.01 along b and 1.53 along c, and its principal values are 1.41, 1.60 and 2.07. The lowest lies 37° from the normal to a and b. The lowest isn't settled, since much of it is tunnelling between modes, which this method overestimates across weakly bound layers or chains.", "The heat capacity is 2.64 MJ/(m³ K). In displacements as large as classical thermal motion's, the cubic forces are 23% of the harmonic ones. The strongest bonds set that figure, which says little of a loosely held atom. Over all the modes, most of which carry little heat, the phonons' widths are on average 52.2% of their frequencies, and would be 7.3% without four-phonon scattering. Four-phonon collisions make 63% of the scattering of those that carry the heat.", "Half of the heat is carried by phonons below 35 cm⁻¹, and nine tenths below 133, in a spectrum that reaches 3534 and whose widest gap runs from 2441 to 3316. Half is carried by free paths of over 2.3 nm, in modes that hold 0.22% of the heat capacity. Half is carried by phonons that are faster than 2.6 km/s, and half by those that live longer than 0.79 ps. These medians follow whichever modes still carry the heat, so more scattering can raise them.", "By frequency, in steps of 50 cm⁻¹ from zero, the shares of the heat are 81, 8, 2, 1, 1, 1, 0, 0, 0 and 1%, with 5% above 500. By branch, counted from the lowest at each wavevector, the first 6 carry 21, 41, 22, 1, 1 and 1%, and the other 108 together 13%.", "These are the 8 modes with the largest shares of the heat on this mesh of 125 wavevectors, each with its number of equivalent wavevectors, its frequency, speed and lifetime, and their joint share: branch 2 at q = (1/5, 0, 0), ×2, 23 cm⁻¹, 2.7 km/s, 3.6 ps, 9.4%; branch 2 at q = (0, 1/5, 0), ×2, 23 cm⁻¹, 2.8 km/s, 3.1 ps, 7.9%; branch 2 at q = (1/5, 0, −1/5), ×2, 29 cm⁻¹, 2.9 km/s, 2.7 ps, 7.7%; branch 3 at q = (0, 0, 1/5), ×2, 35 cm⁻¹, 3.6 km/s, 1.4 ps, 5.7%; branch 3 at q = (1/5, 0, 0), ×2, 44 cm⁻¹, 3.9 km/s, 0.77 ps, 4.3%; branch 1 at q = (1/5, 0, −1/5), ×2, 24 cm⁻¹, 2.8 km/s, 1.6 ps, 4.2%; branch 3 at q = (0, 1/5, −1/5), ×2, 37 cm⁻¹, 3.5 km/s, 0.79 ps, 3.2%; branch 1 at q = (1/5, 0, 0), ×2, 16 cm⁻¹, 2.1 km/s, 1.4 ps, 2.3%. The modes nearest Γ also stand for the longer waves that the mesh misses, so their shares, and those of the lowest frequencies, depend on the mesh. The four-phonon rates are sampled at random, so the lifetime and share of a mode that is scattered mostly that way can be far off.", "It would be 17% higher without four-phonon scattering, the same with one isotope of each element, and the same by relaxation times. Tunnelling between modes gives 95% of it, or 1.6 W/(m K), which is left out of the shares of the heat above. In grains of 100 nm, whose walls scatter every phonon, it is 1.69 W/(m K), or 100% as much. That includes 1.6 W/(m K) of tunnelling, which was calculated again with the walls' scattering added to the modes' widths. Of the heat in those grains, tunnelling aside, half is carried below 35 cm⁻¹ and nine tenths below 146, and the lowest three branches carry 84%. Tunnelling isn't calculated again for the mean values without four-phonon scattering and with one isotope of each element, but is held at 1.6 W/(m K).", "By the fitted force constants, the lowest optical mode at Γ is 62 cm⁻¹, with 43% of its kinetic energy on O (13% on O2), 40% on Ce and 15% on P; and the lowest mode of the waves that double the cell, at q = (0, 0, 1/2), is 22 cm⁻¹, moving the atoms mostly along a, with 46% of its kinetic energy on Ce, 31% on O and 21% on P. Under 40 cm⁻¹ the fit can be off by tens of cm⁻¹, and can hide a weak instability. A mode can be low because its atoms are heavy, so these shares needn't show which atom is held most loosely.", "At 600 K its phonons are strongly damped. Heat then also shifts their frequencies, which is left out, and can change the value by a third or more. The widths and the four-phonon share may be too high, and the conductivity too low, since the crystal has stiff bonds, with phonons up to 3534 cm⁻¹, and where such bonds swing, as in a molecular ion, this method can overstate four-phonon scattering. Hydrogen's zero-point motion is large, and its effect on the force constants is left out. In our test, r²SCAN gave LiH 1.5 times its measured conductivity, and NaH 3 times a pressed pellet's.", "Its stability wasn't tested further by a spectrum from frozen waves.", "The remaining notes are on the crystal's structure and ground state.", "The magnetic order is undecided, since the lowest states are too close to rank with confidence.", "Beside the open 4f shell of trivalent Ce, the gap in r²SCAN+rVV10 usually opens at the 4f levels, and one of this size was typically a third of HSE06's in our tests."]}, "run_times": {"this_property": ["Drawing of randomly displaced supercells: 9 s on 4 vCPUs (AMD EPYC).", "r²SCAN+rVV10 single point, 146 runs (spin-polarised): from 33 s (114 atoms, 4 k-points) to 4.5 min (190 atoms, 4 k-points) on 16 vCPUs, summing to 3.9 h.", "PBEsol+U single point, 2 runs (38 atoms, 36 k-points, spin-polarised): 18 s to 2.6 min each on 16 vCPUs (AMD EPYC).", "PBEsol+U search for the lowest filling of the orbitals (38 atoms, 8 k-points, spin-polarised, light settings): 2.6 min on 4 vCPUs (AMD EPYC).", "PBEsol+U relaxation, 2 runs (38 atoms, spin-polarised): 3.7 min (96 k-points, 2 steps) and 6.9 min (36 k-points, 19 steps) on 16 vCPUs (AMD EPYC).", "PBEsol+U single point with band energies, 2 runs (38 atoms, 96 k-points, spin-polarised): 51 s (bands at 37 k-points) and 79 s (bands at 106 k-points) on 16 vCPUs (AMD EPYC).", "PBEsol+U DFPT permittivity and Born charges with their ground state (38 atoms, 36 k-points, spin-polarised): 8.3 min on 16 vCPUs (AMD EPYC).", "phono3py and FourPhonon, phonon Boltzmann transport with three-phonon scattering and randomly sampled four-phonon processes, after a fit of force constants to given forces (38 atoms, 125 three-phonon q-points): 37 min on 32 vCPUs (Intel Xeon).", "Together these used 89 vCPU-hours."]}}